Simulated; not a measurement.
{"formula": "SiAs", "space_group": "C2/m", "property": "point defect", "of": {"defect": "Te on As's site", "site": ["As", "4i", 0.0383, 0, 0.322]}, "method": {"name": "HSE06 supercell at one k-point, with the atoms held where r²SCAN+rVV10 left them after a search in PBEsol, and corrected for its size", "program": "VASP 6.6.1, with our DFT code for the band gap and the permittivities, and pydefect 0.10.1 for the correction", "known_error": "Twenty donors' levels were 0.13 eV from measured ones on average, but the eight deeper than 0.1 eV were 0.3 off and the worst 1.2."}, "notes": ["Only the nearest neighbours are listed, so longer bonds may be left out.", "The remaining notes are on the crystal's structure and ground state.", "The gap in r²SCAN+rVV10 is typically 20 to 30% too narrow, by our tests."], "caution": "Some of these results are doubtful; see the notes after them.", "structure": {"cell": {"a": 16.235, "b": 3.67, "c": 9.63, "beta": 107.04}, "sites": [["Si", "4i", 0.0665, 0, 0.0901], ["Si", "4i", 0.2629, 0, 0.7063], ["Si", "4i", 0.368, 0, 0.5853], ["As", "4i", 0.0383, 0, 0.322], ["As", "4i", 0.3342, 0, 0.3282], ["As", "4i", 0.3496, 0, 0.9524]], "relaxed_in": "r²SCAN+rVV10", "starting_structure": "a calculated one from the Open Quantum Materials Database"}, "values": {"host_band_gap_eV": 1.52, "stable_charges": [1, -1], "transition_levels": [{"charges": "+1/-1", "above_valence_band_eV": 1.3, "below_conduction_band_eV": 0.22}]}, "ground_state": {"method": "r²SCAN+rVV10", "program": "our DFT code", "energy_above_hull_meV_per_atom": 0, "magnetic_order": "none"}, "notes_on_the_results": {"notes": ["Charges from +1 to −1 were calculated, in a supercell of 48 atoms whose images lie 9.8 Å apart. There, at one mean-value k-point, away from Γ, VASP relaxed eleven defect structures with PBEsol, and then, with r²SCAN+rVV10, the best at each charge that the defect held. A relaxation stops, often at its first step in the second functional, once it is predicted to gain under 4 meV more in the first or 8 meV in the second, and that gain is counted. One that runs out of steps may have up to 50 meV left. The size correction (after Kumagai and Oba) uses a static permittivity of 7.7 to 11.7 by axis. Of three sites it is on the one that is lowest at a charge of +1, by 0.08 and 0.10 eV in PBEsol. Its other charges were started only there, and on another site its levels may differ.", "VASP then ran HSE06 on two of the defect's structures and on the perfect cell, with the atoms held. Those are the states that were stable in r²SCAN or might become so, and the hybrid hasn't tested any other charge. The valence-band top is the perfect cell's highest level, moved by r²SCAN's step from its k-point to the true top, and the gap of 1.5 eV is HSE06's by our DFT code.", "As the Fermi level rises through the gap, the defect's charge goes from +1 to −1. (+1/−1) lies 1.30 eV above the valence-band top and 0.22 eV below the conduction-band bottom. It takes more than one electron at once (negative U), and there the charge 0 lies 0.17 eV higher by a hydrogen-like estimate.", "Counting from the valence-band top, the study from r²SCAN+rVV10's energies, in the same gap, has (+1/−1) at 1.19 eV.", "At a charge of +1, it has 3 Si at 2.59 to 2.63 Å, where As had 3 Si at 2.39 Å. At a charge of −1, it has 2 Si at 2.51 to 2.54 Å, where As had 3 Si at 2.39 Å (of which 1 Si is now 3.35 Å away), and one Si atom has moved 1.0 Å away from the defect's site."]}, "run_times": {"this_property": ["Our DFT code, r²SCAN single point, 2 runs (12 atoms): 6 s (36 k-points) and 26 s (144 k-points) on 4 vCPUs (Intel Xeon).", "Our DFT code, r²SCAN single point with band energies, 5 runs (12 atoms): from 7 s (36 k-points, bands at 15 k-points) to 22 s (36 k-points, bands at 90 k-points) on 4 vCPUs, summing to 61 s.", "Our DFT code, HSE06 single point with band energies (12 atoms, 60 k-points, bands at 4 k-points): 1.9 min on 16 vCPUs (AMD EPYC).", "Our DFT code, r²SCAN DFPT Γ-point phonons, permittivity and Born charges with their ground state (12 atoms, 96 k-points, further k-points of its own for the field's response): 77 s on 16 vCPUs (AMD EPYC).", "pydefect, finite-size charge corrections, 12 runs: 2 to 3 s each on 4 vCPUs (AMD EPYC), summing to 27 s.", "Its runs, timed or not, include those on the perfect crystal, and the semilocal search for the defect's structures."]}}